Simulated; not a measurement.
{"formula": "CdInCrS4", "space_group": "Imma", "property": "effective masses", "method": {"name": "r²SCAN without spin–orbit coupling or phonons, as the bare bands' conductivity masses, averaged over each edge's carriers at 300 K", "program": "The DFT code and BoltzTraP2 26.3.1", "known_error": "We have no test on magnets, whose masses depend strongly on the functional."}, "notes": ["A carrier's mass is the harmonic mean over directions.", "The distance to the next band is the least at one k-point, among the states within 0.1 eV of the edge.", "Spin–orbit coupling on its heavy atoms can change the masses markedly.", "The moments are held in their order, which a real crystal may have lost at 300 K. Another order, even of nearly the same energy, can halve or double a heavy mass.", "The remaining notes are on the crystal's structure and ground state.", "r²SCAN can choose the wrong magnetic order, or give one to a crystal that really has none."], "caution": "The crystal's structure or ground state is in some doubt; see the notes after the results.", "structure": {"cell": {"a": 7.408, "b": 7.521, "c": 10.71}, "sites": [["Cd", "4e", 0, 0.25, 0.6264], ["In", "4a", 0, 0, 0], ["Cr", "4c", 0.25, 0.25, 0.25], ["S", "8h", 0, 0.0342, 0.2453], ["S", "8i", 0.2379, 0.25, 0.0227]], "relaxed_in": "r²SCAN", "starting_structure": "a calculated one from the Materials Project"}, "values": {"electron_mass_mₑ": 0.88, "electron_masses_by_direction_mₑ": {"along a": 0.68, "along b": 0.68, "along c": 2.2}, "electron_density_of_states_mass_mₑ": 1.5, "effective_density_of_conduction_states_at_300_K_per_cm3": 4.6e+19, "distance_to_the_next_conduction_band_of_its_spin_eV": 0.0, "hole_mass_mₑ": 1.5, "hole_masses_by_direction_mₑ": {"along b": 0.62, "along c": 4.2, "along a": 5.0}, "hole_density_of_states_mass_mₑ": 2.8, "effective_density_of_valence_states_at_300_K_per_cm3": 1.2e+20, "distance_to_the_next_valence_band_of_its_spin_eV": 0.0}, "ground_state": {"method": "r²SCAN", "program": "dft", "energy_above_hull_meV_per_atom": 24, "magnetic_order": "antiferromagnetic"}, "notes_on_the_results": {"notes": ["The magnetic cell is twice as large as the crystal's primitive cell. That folds the bands, so the next band can be the same one, brought from another wavevector.", "The remaining notes are on the crystal's structure and ground state.", "Without a U, the gap in r²SCAN of a compound with moments on an open d shell can be several times too narrow."]}, "run_times": {"this_property": ["r²SCAN single point with band energies, 7 runs (28 atoms, 64 k-points, spin-polarised): from 24 s (bands at 1 k-point) to 6.0 min (bands at 320 k-points) on 16 vCPUs (Intel Xeon), summing to 19 min.", "BoltzTraP2, band interpolation and Boltzmann transport (28 atoms, 26 bands, 564 irreducible k-points): 13 s on 4 vCPUs (AMD EPYC).", "Together these used 5.2 vCPU-hours."]}}